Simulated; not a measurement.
{"formula": "ScPdPt", "space_group": "P6_3/mmc", "property": "relaxed structure and formation energy", "method": {"name": "r²SCAN", "program": "our DFT code", "known_error": "On alloys and other crystals with few anions or none in our tests, it missed measured formation enthalpies by 0.05 eV per atom and volumes by 1.5% on average. Its competing phases and elements may have used any of our builds. Put on one zero, their energies agreed within 0.13 meV per atom in nine of ten, but about one magnetic run in fifty ended in another state."}, "notes": ["A learned potential took the relaxation's first steps, and DFT finished it. No distortion of lower symmetry was looked for, except any that an order of spins or orbitals brings, so the crystal may be unstable against one.", "The values with spin–orbit coupling rest on a further run, with no atom moved. All the others leave it out. In our tests on six compounds, our DFT code and VASP differed by 0.01 eV per atom on average in the coupling's effect on the formation energy.", "The hull is built from a list of measured and predicted phases of these elements, in the same method. Most of those were relaxed by a learned potential and then loosely by DFT, which in a few left the potential's cell as it was.", "In our tests the cohesive energies of 22 transition metals missed by 0.4 eV per atom on average, and a compound carries its elements' errors in proportion.", "The states at the Fermi level are averaged over about 0.1 eV.", "The formation energy is relative to hcp Sc (ferromagnetic in r²SCAN, unlike the real metal; the moments lower that metal by about 40 meV per Sc atom), fcc Pd (ferromagnetic in r²SCAN, unlike the real metal; the moments lower that metal by about 10 meV per Pd atom) and fcc Pt.", "Our list of phases has no other structure of this formula, so none was compared."], "values": {"formation_energy_eV_per_atom": -1.057, "energy_above_hull_meV_per_atom": 27, "cohesive_energy_eV_per_atom": 5.66, "band_gap_eV": 0.0, "states_at_fermi_level_per_eV_per_atom": 0.36, "unenhanced_sommerfeld_coefficient_mJ_per_K2_per_mol_of_atoms": 0.84, "density_g_per_cm3": 11.74, "volume_Å3_per_atom": 16.34, "magnetic_order": "none", "formation_energy_with_spin_orbit_eV_per_atom": -1.037, "band_gap_with_spin_orbit_eV": 0.0, "states_at_fermi_level_with_spin_orbit_per_eV_per_atom": 0.37, "dimensions_of_bonding": 3, "is_polar": false, "nearest_neighbours_Å": {"Sc–Pd": 2.61, "Pt–Pt": 2.77}, "neighbours": {"Sc": "5 Pd (3 at 2.61 and 2 at 2.77 Å) and 6 Pt at 2.95 Å", "Pd": "5 Sc (3 at 2.61 and 2 at 2.77 Å) and 6 Pt at 2.95 Å", "Pt": "2 Pt at 2.77 Å, 6 Sc at 2.95 Å and 6 Pd at 2.95 Å"}, "shortest_distances_of_other_pairs_Å": {"Sc–Sc": 3.81, "Pd–Pd": 3.81}, "lowest_mixture_of_other_formulas": [{"formula": "ScPd3", "space_group": "Pm-3m", "share_of_atoms": 0.444, "formation_energy_eV_per_atom": -0.867, "structure_is_from": "the Materials Project"}, {"formula": "ScPt2", "space_group": "I4_1/amd", "share_of_atoms": 0.333, "formation_energy_eV_per_atom": -1.218, "structure_is_from": "Alexandria"}, {"formula": "ScPt", "space_group": "Cmcm", "share_of_atoms": 0.222, "formation_energy_eV_per_atom": -1.32, "structure_is_from": "OQMD"}], "energy_above_that_mixture_meV_per_atom": 27}, "structure": {"cell": {"a": 4.519, "c": 5.542}, "sites": [["Sc", "2c", "1/3", "2/3", 0.25], ["Pd", "2d", "1/3", "2/3", 0.75], ["Pt", "2a", 0, 0, 0]], "relaxed_in": "r²SCAN", "before_relaxation": {"source": "a calculated one from the Alexandria database", "space_group": "P6_3/mmc", "cell": {"a": 4.558, "c": 5.57}, "sites": [["Sc", "2c", "1/3", "2/3", 0.25], ["Pd", "2d", "1/3", "2/3", 0.75], ["Pt", "2a", 0, 0, 0]]}}, "notes_on_the_results": {"notes": ["The ScPt in the mixture lies 15 meV per atom below a measured form, which is in space group Pm-3m (COD 1523662).", "No lower state came from starting with parallel spins."]}, "run_times": {"relaxation_and_ground_state": ["The learned potential PET-MAD, first guess at the structure, which DFT may not use (6 atoms): 14 s on 4 vCPUs (AMD EPYC).", "Our DFT code, r²SCAN single point, 5 runs (6 atoms): from 7 s (100 k-points, spin-polarised) to 11 s (448 k-points, spin-polarised, light settings) on 4 vCPUs (AMD EPYC), summing to 46 s.", "Our DFT code, r²SCAN relaxation (6 atoms, 448 k-points, 4 steps): 11 s on 4 vCPUs (AMD EPYC).", "Our DFT code, r²SCAN relaxation (6 atoms, 1,089 k-points, 4 steps): 7 s on 16 vCPUs (AMD EPYC).", "Our DFT code, r²SCAN single point with band energies (6 atoms, 567 k-points, bands at 201 k-points): 14 s on 4 vCPUs (AMD EPYC).", "Our DFT code, r²SCAN single point with density of states (6 atoms, 294 k-points, 2,352-point k-mesh for the density of states): 12 s on 4 vCPUs (AMD EPYC).", "Our DFT code, r²SCAN+SOC single point with density of states (6 atoms, 294 k-points, 2,352-point k-mesh for the density of states): 13 s on 16 vCPUs (AMD EPYC).", "Together these used 12 vCPU-minutes."]}}